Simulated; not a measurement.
{"series": "The ions of M(C6H6)2, in the gas", "what_changes": "the central atom, M", "about": "These values are gathered from the members' own records, and the series may have further members that aren't given here. A pair of members is compared in the methods that have both. The methods disagree on it if two put it in opposite orders, each by more than any stated margin, and it's otherwise too close to tell if one is within that margin. Signs are counted likewise. A percentage is null where the mean size is within the margin. Agreement between methods doesn't show that they're right.", "quantities": [{"quantity": "the vertical ionisation energy, in eV", "methods_and_checks": ["Single points in PySCF, in a triple-zeta basis with diffuse functions (quadruple zeta for CCSD(T)), on ωB97X-D3(BJ) structures, with a shared spin–orbit shift and, unless the value is vertical, zero-point energy. A member may never have been made. The check that follows covers only the members that are marked as within it. On 24 measured vertical ionisation energies of transition metals' compounds (d⁰ and d¹⁰ halides and oxides, metallocenes and two carbonyls), ωB97M-V is off by a mean of 0.22 eV (2.3%), which passes the limit of 5% that was set beforehand, as do its trends."], "members": [{"member": "Mo(C6H6)2", "ωB97M-V": 5.25, "PBE0-D3(BJ)": 5.27, "r²SCAN-D4": 5.3, "B2GP-PLYP-D3(BJ)": 5.48}, {"member": "W(C6H6)2", "ωB97M-V": 5.06, "PBE0-D3(BJ)": 5.15, "r²SCAN-D4": 5.19, "B2GP-PLYP-D3(BJ)": 5.34}, {"member": "Ru(C6H6)2", "ωB97M-V": 6.37, "PBE0-D3(BJ)": 6.33, "r²SCAN-D4": 6.34, "B2GP-PLYP-D3(BJ)": 6.62}], "agreement": {"margin": 0.05, "all methods": {"on_each_member's_sign": {"agree": 3, "disagree": 0}, "on_each_pair's_order": {"agree": 3, "disagree": 0}}, "PBE0-D3(BJ) against ωB97M-V": {"on_each_member's_sign": {"agree": 3, "disagree": 0}, "on_each_pair's_order": {"agree": 3, "disagree": 0}, "mean_difference": 0.0233, "mean_absolute_difference_as_percent_of_the_mean_size": 0.9, "mean_absolute_difference_in_changes_between_members_as_percent_of_their_mean_size": 9.9}, "r²SCAN-D4 against ωB97M-V": {"on_each_member's_sign": {"agree": 3, "disagree": 0}, "on_each_pair's_order": {"agree": 3, "disagree": 0}, "mean_difference": 0.05, "mean_absolute_difference_as_percent_of_the_mean_size": 1.3, "mean_absolute_difference_in_changes_between_members_as_percent_of_their_mean_size": 12.2}, "B2GP-PLYP-D3(BJ) against ωB97M-V": {"on_each_member's_sign": {"agree": 3, "disagree": 0}, "on_each_pair's_order": {"agree": 3, "disagree": 0}, "mean_difference": 0.253, "mean_absolute_difference_as_percent_of_the_mean_size": 4.6, "mean_absolute_difference_in_changes_between_members_as_percent_of_their_mean_size": 3.8}}}, {"quantity": "the adiabatic ionisation energy, in eV", "methods_and_checks": ["Single points in PySCF, in a triple-zeta basis with diffuse functions (quadruple zeta for CCSD(T)), on ωB97X-D3(BJ) structures, with a shared spin–orbit shift and, unless the value is vertical, zero-point energy. A member may never have been made. Each ion has the lowest form that any start reached. Other isomers weren't searched for, and may lie lower. The check that follows covers only the members that are marked as within it. On 23 measured adiabatic ionisation energies of transition metals' compounds (small oxides, carbonyls, Cp compounds and three monofluorides), ωB97M-V is off by a mean of 0.22 eV (2.9%), which passes the limit of 5% that was set beforehand, as do its trends."], "members": [{"member": "Mo(C6H6)2", "ωB97M-V": 5.28, "PBE0-D3(BJ)": 5.31, "r²SCAN-D4": 5.33, "B2GP-PLYP-D3(BJ)": 5.51}, {"member": "W(C6H6)2", "ωB97M-V": 5.12, "PBE0-D3(BJ)": 5.21, "r²SCAN-D4": 5.25, "B2GP-PLYP-D3(BJ)": 5.4}, {"member": "Ru(C6H6)2", "ωB97M-V": 5.31, "PBE0-D3(BJ)": 5.4, "r²SCAN-D4": 5.46, "B2GP-PLYP-D3(BJ)": 5.69}], "agreement": {"margin": 0.05, "all methods": {"on_each_member's_sign": {"agree": 3, "disagree": 0}, "on_each_pair's_order": {"agree": 2, "disagree": 0, "too_close_to_tell": 1}}, "PBE0-D3(BJ) against ωB97M-V": {"on_each_member's_sign": {"agree": 3, "disagree": 0}, "on_each_pair's_order": {"agree": 2, "disagree": 0, "too_close_to_tell": 1}, "mean_difference": 0.07, "mean_absolute_difference_as_percent_of_the_mean_size": 1.3, "mean_absolute_difference_in_changes_between_members_as_percent_of_their_mean_size": 31.6}, "r²SCAN-D4 against ωB97M-V": {"on_each_member's_sign": {"agree": 3, "disagree": 0}, "on_each_pair's_order": {"agree": 2, "disagree": 0, "too_close_to_tell": 1}, "mean_difference": 0.11, "mean_absolute_difference_as_percent_of_the_mean_size": 2.1, "mean_absolute_difference_in_changes_between_members_as_percent_of_their_mean_size": 52.6}, "B2GP-PLYP-D3(BJ) against ωB97M-V": {"on_each_member's_sign": {"agree": 3, "disagree": 0}, "on_each_pair's_order": {"agree": 2, "disagree": 0, "too_close_to_tell": 1}, "mean_difference": 0.297, "mean_absolute_difference_as_percent_of_the_mean_size": 5.7, "mean_absolute_difference_in_changes_between_members_as_percent_of_their_mean_size": 78.9}}}, {"quantity": "the peak of the total cross section for ionisation by electrons, in Å²", "methods_and_checks": ["The binary-encounter-Bethe (BEB) model, on PySCF's Hartree–Fock orbitals with its threshold moved to DFT's ionisation energy, or on G₀W₀'s levels from ωB97X-D3(BJ). Both have core potentials beyond Ne. On 1 measured peak cross section of a transition metal's compound, BEB on Hartree–Fock's levels is off by 0.30 Å² (2.0%), but that is too few to judge."], "members": [{"member": "Mo(C6H6)2", "BEB on Hartree–Fock's levels": 34.8, "BEB on G₀W₀'s levels": 39.6}, {"member": "W(C6H6)2", "BEB on Hartree–Fock's levels": 35.7, "BEB on G₀W₀'s levels": 40.5}, {"member": "Ru(C6H6)2", "BEB on Hartree–Fock's levels": 32.4, "BEB on G₀W₀'s levels": 38.3}], "agreement": {"BEB on G₀W₀'s levels against BEB on Hartree–Fock's levels": {"on_each_member's_sign": {"agree": 3, "disagree": 0}, "on_each_pair's_order": {"agree": 3, "disagree": 0}, "mean_difference": 5.17, "mean_absolute_difference_as_percent_of_the_mean_size": 15.1, "mean_absolute_difference_in_changes_between_members_as_percent_of_their_mean_size": 33.3}}}, {"quantity": "the mean static electronic polarisability, in Å³", "methods_and_checks": ["ωB97M-V without its VV10 term, in PySCF, with all electrons in x2c-TZVPPall and diffuse functions. The polarisability is the electronic part alone, from the dipole in small static fields. The check that follows covers only the members that are marked as within it. On 16 measured polarisabilities (of hydrides, halides, three metallocenes and OsO4), ωB97M-V is off by a mean of 0.31 Å³ (3.6%), which passes the limit of 6% that was set beforehand, as do its trends."], "members": [{"member": "Mo(C6H6)2", "ωB97M-V": 24.9}, {"member": "W(C6H6)2", "ωB97M-V": 25.5}, {"member": "Ru(C6H6)2", "ωB97M-V": 23.7}]}]}